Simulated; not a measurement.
{"formula": "SrNiF4", "space_group": "Cmc2_1", "property": "phonon spectrum", "method": {"name": "harmonic phonons by finite displacements in r²SCAN+U", "program": "Our DFT code for the forces and phonopy 4.13 for the interpolation, with our own scripts for the force constants and sums", "known_error": "In our tests of r²SCAN, 11 of 136 crystals with a measured structure had an imaginary mode, and in 7 crystals whose lowest mode was at 20i to 73i cm⁻¹, VASP's lay within 9 cm⁻¹ of it."}, "notes": ["The force constants are from frozen waves at 12 distinct wavevectors, on a superlattice that is at least 11 Å across.", "Its magnetic state has less symmetry than its space group, as has any distortion that comes with it, which can split modes, and where it makes two kinds of one named point, the softer is listed.", "The LO–TO splitting is from Born charges and ε∞ found by perturbation theory in our DFT code with PBEsol+U, on the crystal as relaxed in PBEsol+U, with a U of 6.2 eV on Ni, so the longitudinal modes and the highest frequency are less sure than the rest.", "The optical frequencies at Γ are without the shift of the longitudinal modes.", "The zone's boundary is listed only where a wave doubles the cell.", "The dispersion's lines are in the reciprocal axes of the conventional cell, and run from Γ up to the wave that doubles the primitive cell. A point with * is interpolated, which is least sure for the lowest branches, and can make a real mode imaginary. At ζ = 0 the longitudinal modes have their shift for that direction. The moments make some equivalent directions unlike. Each line is only one of those, and its indices don't say which.", "A negative frequency is an imaginary one.", "Wavevectors q are in the reciprocal axes of the conventional cell. After ≡ comes the shortest equivalent one.", "The remaining notes are on the crystal's structure and ground state.", "In our tests on five chlorides and bromides, the gap in r²SCAN with a U was up to 1.5 eV too narrow. We have tested no fluoride, whose gap may be several eV too narrow.", "r²SCAN+U can choose the wrong magnetic order, or give one to a crystal that really has none."], "caution": "Some of these results are doubtful; see the notes after them.", "values": {"has_imaginary_modes": true, "most_imaginary_frequency_cm-1": -36, "most_imaginary_at": "q = (1/2, 1/2, 1/2)", "highest_frequency_cm-1": 538, "optical_frequencies_at_gamma_cm-1": [60, 92, 97, 113, 116, 120, 155, 162, 177, 183, 183, 186, 205, 211, 216, 224, 243, 252, 252, 273, 275, 283, 290, 307, 341, 350, 389, 427, 449, 461, 462, 463, 508], "highest_longitudinal_frequency_at_gamma_cm-1": 530, "frequencies_at_zone_boundary_cm-1": {"q = (1/2, 1/2, 1/2)": [-36, -36, 86, 86, 110, 110, 122, 122, 146, 146, 165, 165, 188, 188, 212, 212, 228, 228, 252, 252, 272, 272, 295, 295, 309, 309, 323, 323, 376, 376, 407, 407, 439, 439, 524, 524], "q = (1/2, 1/2, 0)": [-20, 49, 65, 96, 102, 118, 127, 130, 134, 154, 160, 170, 185, 194, 212, 212, 219, 232, 254, 263, 264, 266, 275, 277, 305, 314, 318, 342, 363, 391, 397, 406, 434, 462, 506, 536], "q = (1, 0, 0) ≡ (0, 1, 0)": [44, 53, 62, 68, 93, 93, 110, 121, 127, 154, 161, 171, 174, 183, 198, 212, 213, 226, 233, 242, 250, 255, 268, 275, 283, 292, 326, 331, 381, 385, 450, 454, 461, 463, 474, 530], "q = (0, 0, 1/2)": [63, 63, 89, 89, 90, 90, 111, 111, 115, 115, 162, 162, 186, 186, 197, 197, 234, 234, 237, 237, 238, 238, 283, 283, 288, 288, 340, 340, 386, 386, 445, 445, 462, 462, 504, 504], "q = (1, 0, 1/2) ≡ (0, 1, 1/2)": [68, 68, 81, 81, 92, 92, 112, 112, 120, 120, 169, 169, 187, 187, 199, 199, 232, 232, 238, 238, 238, 238, 281, 281, 288, 288, 329, 329, 398, 398, 438, 438, 462, 462, 502, 502]}, "dispersion_cm-1": {"(ζ, 0, 0)": {"ζ = 0": [0, 0, 0, 60, 92, 97, 113, 120, 129, 155, 162, 177, 183, 183, 186, 207, 211, 216, 224, 243, 253, 273, 275, 279, 290, 307, 336, 341, 350, 389, 427, 449, 461, 462, 508, 530], "ζ = 1/2*": [-16, 48, 66, 96, 100, 119, 123, 134, 139, 152, 156, 175, 185, 194, 208, 209, 220, 241, 249, 259, 264, 269, 276, 277, 306, 309, 328, 332, 370, 391, 394, 408, 434, 462, 506, 536], "ζ = 1": [44, 53, 62, 68, 93, 93, 110, 121, 127, 154, 161, 171, 174, 183, 198, 212, 213, 226, 233, 242, 250, 255, 268, 275, 283, 292, 326, 331, 381, 385, 450, 454, 461, 463, 474, 530]}, "(0, ζ, 0)": {"ζ = 0": [0, 0, 0, 90, 92, 97, 116, 120, 134, 155, 162, 183, 183, 185, 188, 205, 211, 217, 224, 243, 252, 261, 275, 283, 286, 290, 307, 349, 350, 416, 449, 459, 461, 462, 463, 529], "ζ = 1/2*": [27, 29, 51, 81, 83, 96, 121, 123, 127, 154, 162, 174, 180, 183, 195, 209, 211, 224, 225, 246, 248, 257, 273, 280, 283, 291, 315, 339, 363, 405, 450, 455, 461, 463, 470, 529], "ζ = 1": [44, 53, 62, 68, 93, 93, 110, 121, 127, 154, 161, 171, 174, 183, 198, 212, 213, 226, 233, 242, 250, 255, 268, 275, 283, 292, 326, 331, 381, 385, 450, 454, 461, 463, 474, 530]}, "(0, 0, ζ)": {"ζ = 0": [0, 0, 0, 60, 96, 97, 113, 116, 126, 155, 168, 177, 183, 186, 205, 205, 212, 216, 224, 244, 252, 253, 273, 281, 283, 290, 341, 348, 367, 389, 427, 455, 461, 463, 508, 513], "ζ = 1/4*": [33, 47, 66, 72, 85, 100, 110, 116, 123, 136, 159, 177, 186, 190, 194, 203, 220, 222, 229, 245, 247, 249, 277, 283, 285, 289, 336, 347, 374, 390, 435, 451, 461, 463, 505, 510], "ζ = 1/2": [63, 63, 89, 89, 90, 90, 111, 111, 115, 115, 162, 162, 186, 186, 197, 197, 234, 234, 237, 237, 238, 238, 283, 283, 288, 288, 340, 340, 386, 386, 445, 445, 462, 462, 504, 504]}}, "density_of_states": {"bin_width_cm-1": 40, "percent_of_modes": [1, 7, 10, 10, 11, 12, 12, 9, 5, 5, 6, 5, 3, 3], "percent_imaginary": 0.8}, "mean_frequency_cm-1": null, "zero_point_energy_meV_per_atom": null, "vibrational_entropy_J_per_K_mol_atoms": null, "isochoric_heat_capacity_J_per_K_mol_atoms": null}, "structure": {"cell": {"a": 4, "b": 14.393, "c": 5.588}, "sites": [["Sr", "4a", 0, 0.1558, 0], ["Ni", "4a", 0, 0.4129, 0.0545], ["F", "4a", 0, 0.0863, 0.5695], ["F", "4a", 0, 0.2962, 0.2499], ["F", "4a", 0, 0.3364, 0.7624], ["F", "4a", 0, 0.4656, 0.3906]], "relaxed_in": "r²SCAN+U (U = 2.4 eV on Ni)", "starting_structure": "a calculated one from the Materials Project"}, "ground_state": {"method": "r²SCAN+U", "program": "our DFT code", "energy_above_hull_meV_per_atom": 14, "magnetic_order": "antiferromagnetic"}, "notes_on_the_results": {"notes": ["There are imaginary modes at 4 of the 12 wavevectors that were calculated. The lowest calculated mode is 36i cm⁻¹ at q = (1/2, 1/2, 1/2). It has 55% of its kinetic energy on F and 45% on Sr. F moves furthest. So the crystal would distort at 0 K, unless zero-point motion prevents it. Heat can make such a structure stable, which harmonic phonons can't show.", "The sums over the modes don't count as values, since they need every mode to be real. With every imaginary mode, which is 0.8% of all, taken as a real one of the same size, the sums over the zone give a mean frequency of 247 cm⁻¹, a zero-point energy of 46.0 meV per atom, and at 298 K an entropy of 26.7 and a heat capacity of 21.7 J/(K·mol of atoms).", "The forces are those of its calculated antiferromagnetic order at 0 K."]}, "run_times": {"this_property": ["Our DFT code, r²SCAN+U single point, 235 runs (spin-polarised): from 16 s (24 atoms, 48 k-points) to 3.3 min (48 atoms, 24 k-points) on 16 vCPUs, summing to 4.6 h.", "Our DFT code, PBEsol+U single point (24 atoms, 36 k-points, spin-polarised): 24 s on 4 vCPUs (AMD EPYC).", "Our DFT code, PBEsol+U single point (24 atoms, 120 k-points, spin-polarised): 18 s on 16 vCPUs (AMD EPYC).", "Our DFT code, PBEsol+U relaxation (24 atoms, 36 k-points, spin-polarised, 5 steps): 17 s on 16 vCPUs (AMD EPYC).", "Our DFT code, PBEsol+U single point with band energies, 2 runs (24 atoms, 120 k-points, spin-polarised): 29 s (bands at 28 k-points) and 60 s (bands at 91 k-points) on 16 vCPUs (AMD EPYC).", "Our DFT code, PBEsol+U DFPT permittivity and Born charges with their ground state (24 atoms, 36 k-points, further k-points of its own for the field's response, spin-polarised): 35 s on 16 vCPUs (AMD EPYC).", "phonopy, phonon spectrum and thermal properties from given force constants (12 atoms): 9 s on 4 vCPUs (Intel Xeon).", "phonopy, phonon density of states from given force constants (12 atoms): 4 s on 4 vCPUs (Intel Xeon).", "phonopy, phonon dispersion from given force constants (12 atoms): 2 s on 4 vCPUs (Intel Xeon).", "Together these used 74 vCPU-hours."]}}